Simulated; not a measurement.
{"formula": "SrLu2O4", "space_group": "Pnma", "property": "Seebeck coefficient against doping and temperature", "of": {"carriers": "holes"}, "method": {"name": "Boltzmann equation at a constant relaxation time, on r²SCAN's bands with spin–orbit coupling", "program": "The DFT code and BoltzTraP2 26.3.1", "known_error": "In our only tests with gaps over 1 eV in r²SCAN, on three oxides and TiCoSb, whose gaps reach 2.2 eV, it fell short of all 14 measured coefficients, typically by a third. Our checks add no k-points between the lines that a note describes, so a value can occasionally be off by several times what they show, above all where many bands cross near an edge, as in a supercell."}, "notes": ["r²SCAN puts lutetium's filled 4f level too high, which may make the holes too heavy. In our tests on 66 wide-gap oxides of Lu, their conductivity mass in r²SCAN was typically 1.5 times that on HSE06's bands, and in 20 it was over twice that.", "Each mass is that of one parabolic band with as many holes and the same conductivity or Seebeck coefficient.", "The values without an axis are for grains of all orientations side by side.", "While one sign of carrier conducts, the coefficient depends on how the relaxation time changes with energy, and not on its length. The second set of values has scattering in proportion to the density of states, which in doped crystals missed measurements by more, nearly always falling short, and sometimes had the wrong sign.", "Doping only moves the Fermi level in the static crystal's bands, which is crude at 10²¹ per cm³. Phonon drag and polarons are left out, and whether the crystal can be so doped or so heated isn't calculated.", "The remaining notes are on the crystal's structure and ground state.", "The gap in r²SCAN is typically 20 to 30% too narrow, by our tests."], "caution": "Some of these results are doubtful; see the notes after them.", "values": {"net_doping_per_cm3": [1e+18, 1e+19, 1e+20, 1e+21], "seebeck_coefficient_microvolt_per_K": {"300 K": [652, 454, 265, 103], "600 K": [754, 556, 359, 174], "900 K": [809, 611, 413, 222]}, "seebeck_coefficient_with_scattering_by_density_of_states_microvolt_per_K": {"300 K": [553, 356, 172, 56], "600 K": [675, 477, 282, 111], "900 K": [739, 541, 344, 156]}, "seebeck_coefficient_by_axis_microvolt_per_K": {"a": {"300 K": [615, 418, 230, 91], "600 K": [730, 532, 336, 157], "900 K": [786, 588, 391, 200]}, "b": {"300 K": [681, 484, 294, 128], "600 K": [783, 585, 388, 199], "900 K": [832, 634, 436, 241]}, "c": {"300 K": [640, 443, 251, 69], "600 K": [718, 520, 322, 131], "900 K": [770, 572, 374, 181]}}, "conductivity_over_relaxation_time_1e18_per_ohm_m_s": {"300 K": [0.0077, 0.076, 0.73, 5.7], "600 K": [0.0052, 0.052, 0.51, 4.5], "900 K": [0.0039, 0.039, 0.39, 3.5]}, "conductivity_over_relaxation_time_by_axis_1e18_per_ohm_m_s": {"a": {"300 K": [0.0051, 0.051, 0.46, 2.7], "600 K": [0.0027, 0.027, 0.26, 2.1], "900 K": [0.0018, 0.018, 0.18, 1.6]}, "b": {"300 K": [0.0095, 0.094, 0.93, 8.8], "600 K": [0.0082, 0.082, 0.82, 7.8], "900 K": [0.007, 0.07, 0.7, 6.7]}, "c": {"300 K": [0.0084, 0.084, 0.8, 5.4], "600 K": [0.0047, 0.047, 0.46, 3.5], "900 K": [0.0029, 0.029, 0.29, 2.4]}}, "fermi_level_below_the_valence_band_top_eV": {"300 K": [-0.13, -0.07, 0.0, 0.08], "600 K": [-0.33, -0.21, -0.09, 0.05], "900 K": [-0.56, -0.38, -0.2, -0.01]}, "conductivity_mass_in_electron_masses": {"300 K": [3.7, 3.7, 3.9, 5.0], "600 K": [5.4, 5.4, 5.5, 6.3], "900 K": [7.2, 7.2, 7.3, 7.9]}, "seebeck_mass_in_electron_masses": {"300 K": [3.4, 3.4, 3.6, 3.7], "600 K": [3.8, 3.8, 3.8, 3.8], "900 K": [3.8, 3.8, 3.9, 3.9]}, "highest_power_factor_over_relaxation_time_1e10_W_per_m_K2_s": {"300 K": 7.1, "600 K": 14, "900 K": 17}, "doping_at_that_power_factor_per_cm3": {"300 K": 4e+20, "600 K": 1e+21, "900 K": 1e+21}, "seebeck_coefficient_at_that_power_factor_microvolt_per_K": {"300 K": 157, "600 K": 174, "900 K": 222}, "gap_of_these_bands_eV": 3.87}, "structure": {"cell": {"a": 9.965, "b": 3.331, "c": 11.73}, "sites": [["Sr", "4c", 0.2462, 0.25, 0.1508], ["Lu", "4c", 0.0739, 0.25, 0.3883], ["Lu", "4c", 0.0786, 0.25, 0.8912], ["O", "4c", 0.0757, 0.25, 0.5762], ["O", "4c", 0.2902, 0.25, 0.8306], ["O", "4c", 0.3776, 0.25, 0.521], ["O", "4c", 0.4816, 0.25, 0.2832]], "relaxed_in": "r²SCAN", "starting_structure": "a calculated one from the Open Quantum Materials Database"}, "ground_state": {"method": "r²SCAN", "program": "dft", "energy_above_hull_meV_per_atom": 0, "magnetic_order": "none"}, "notes_on_the_results": {"notes": ["The bands have a gap of 3.87 eV, against a gap of 4.07 eV without spin–orbit coupling.", "Within 0.3 eV of their top, the valence bands have maxima at Γ (one valley), at the zone-boundary point k = (0.5, 0, 0) (one valley, 0.06 eV lower), at Γ (one valley, 0.12 eV lower), at Γ (one valley, 0.18 eV lower) and further off at other points. Here k is in the reciprocal axes of the conventional cell. Valleys with a barrier of under 15 meV between them count as one. Where two bands cross, the interpolation can make the crossing look like a valley.", "The sums count the calculated bands' states within 1.2 eV of the band edges, with BoltzTraP2's limit on the Fermi function's argument (fd._FD_XMAX) set to 60. For the second set, our script finds the mean squared velocity at each energy in bins of 0.005 meV, on up to eight randomly shifted k-meshes.", "BoltzTraP2 interpolated the bands from 486 k-points that symmetry leaves distinct, and misses further points near the edges by about 1 meV. The crystal's lattice planes lie up to 11.7 Å apart, so each k-point near a band edge was put on a line of 16 across the zone, at right angles to those planes. As a check, the sums were repeated with lines of half as many, and with a Fourier series that is smoother from one line to the next, each time with other random shifts. That changes the given tables of Seebeck coefficients and conductivities by 2% or less, with a coefficient's size taken as at least 86 μV/K and at most 500.", "The highest power factor is sought among the dopings of 10¹⁷ to 10²¹ per cm³ that give the coefficient the carriers' own sign, and leave the Fermi level within 0.5 eV of the gap. At 600 and 900 K it is still rising at one of those limits.", "The remaining notes are on the crystal's structure and ground state.", "Learned potentials relaxed some other structures of this formula and put them higher, and DFT didn't calculate them, so one may still be lower."]}, "run_times": {"this_property": ["r²SCAN+SOC single point with band energies, 3 runs (28 atoms, 24 k-points): from 49 s (bands at 53 k-points) to 2.3 min (bands at 56 k-points) on 16 vCPUs, summing to 4.6 min.", "r²SCAN+SOC single point with band energies, 4 runs (28 atoms, 24 k-points): from 2.0 min to 6.6 min (both of those: bands at 93 k-points) on 16 vCPUs (Intel Xeon), summing to 15 min.", "BoltzTraP2, band interpolation and Boltzmann transport, 3 runs (28 atoms, 38 bands): from 35 s (260 irreducible k-points) to 36 s (486 irreducible k-points) on 4 vCPUs (Intel Xeon), summing to 1.8 min.", "BoltzTraP2, band interpolation and search for valleys (28 atoms, 38 bands, 119 irreducible k-points): 3 s on 4 vCPUs (AMD EPYC).", "Together these used 5.4 vCPU-hours."]}}